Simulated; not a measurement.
{"formula": "Zn2TeSe", "space_group": "P3m1", "property": "point defect", "of": {"defect": "Te vacancy"}, "method": {"name": "DD-RSH-CAM supercell at one k-point, with the atoms held where r²SCAN+rVV10 left them after a search in PBEsol, and corrected for its size", "program": "VASP 6.6.1, with our DFT code for the band gap and the permittivities, and pydefect 0.10.1 for the correction", "known_error": "Seven anion vacancies' levels were 0.2 eV from measured ones on average."}, "notes": ["Charges from +2 to −4 were calculated, in a supercell of 48 atoms whose images lie 10.7 Å apart. There, at one mean-value k-point, away from Γ, VASP relaxed 22 defect structures with PBEsol, and then, with r²SCAN+rVV10, the best at each charge that the defect held. A relaxation stops, often at its first step in the second functional, once it is predicted to gain under 4 meV more in the first or 8 meV in the second, and that gain is counted. One that runs out of steps may have up to 50 meV left. The size correction (after Kumagai and Oba) uses a static permittivity of 9.7 to 10.1 by axis.", "VASP then ran DD-RSH-CAM on four of the defect's structures and on the perfect cell, with the atoms held. Those are the states that were stable in r²SCAN or might become so, and the hybrid hasn't tested any other charge. The valence-band top is the perfect cell's highest level, moved by r²SCAN's step from its k-point to the true top, and the gap of 2.0 eV is DD-RSH-CAM's by our DFT code. These values leave out spin–orbit coupling, which narrows the ground state's gap by 0.26 eV. DD-RSH-CAM's share of exact exchange falls from 100% at short range to 14% at long range, which is the inverse of the crystal's electronic permittivity, and is half way between at 0.4 Å.", "The remaining notes are on the crystal's structure and ground state.", "Without spin–orbit coupling, a narrow gap in r²SCAN+rVV10 of a compound of Sb, Te, Hg or Tl can be too wide as well as too narrow.", "With spin–orbit coupling a gap in r²SCAN+rVV10 is usually too narrow, so it needn't be nearer the real one than the gap without."], "caution": "The crystal's structure or ground state is in some doubt; see the notes after the results.", "structure": {"cell": {"a": 4.139, "c": 6.809}, "sites": [["Zn", "1a", 0, 0, 0], ["Zn", "1b", "1/3", "2/3", 0.4679], ["Te", "1a", 0, 0, 0.613], ["Se", "1b", "1/3", "2/3", 0.1092]], "relaxed_in": "r²SCAN+rVV10", "starting_structure": "a calculated one from the Alexandria database"}, "values": {"host_band_gap_eV": 1.97, "stable_charges": [2, 0], "further_charges_may_be_stable": true, "transition_levels": [{"charges": "+2/0", "above_valence_band_eV": 0.62, "below_conduction_band_eV": 1.35}]}, "ground_state": {"method": "r²SCAN+rVV10", "program": "our DFT code", "energy_above_hull_meV_per_atom": 36, "magnetic_order": "none"}, "notes_on_the_results": {"notes": ["As the Fermi level rises through the gap, the defect's charge goes from +2 to 0. (+2/0) lies 0.62 eV above the valence-band top and 1.35 eV below the conduction-band bottom. It takes more than one electron at once, and there the charge +1 lies at most 0.62 eV higher (which is what a free hole adds to the charge of 0), so the size of any negative U isn't known. No negative state was found to be stable in the gap (though the crossing (0/−2) lies only 0.03 eV inside the conduction band).", "Counting from the valence-band top, the study from r²SCAN+rVV10's energies, in HSE06's gap of 1.5 eV, has (+2/0) at 0.40 eV. That puts (+2/0) 1.10 eV below HSE06's conduction-band bottom.", "At a charge of +2, its 4 nearest Zn (at first 2.59 to 2.63 Å away) move about 0.5 Å outwards. At a charge of 0, its 4 nearest Zn (at first 2.59 to 2.63 Å away) move by up to 0.7 Å outwards and 0.7 Å inwards.", "The remaining notes are on the crystal's structure and ground state.", "Another structure of this formula, one from Alexandria in space group I-42d, lies 22 meV per atom below the crystal."]}, "run_times": {"this_property": ["Our DFT code, r²SCAN DFPT permittivity and Born charges with their ground state (4 atoms, 288 k-points, 972-point k-mesh for the density and further k-points of its own for the field's response): 58 s on 4 vCPUs (AMD EPYC).", "Our DFT code, RPA@r²SCAN dielectric matrix at one q-point with its ground state (4 atoms, 9 k-points, 907 empty bands, 150 eV screening cutoff): 18 s on 16 vCPUs (AMD EPYC).", "Our DFT code, DD-RSH-CAM single point (4 atoms, 196 k-points): 29 s on 16 vCPUs (AMD EPYC).", "Our DFT code, r²SCAN single point, 2 runs (4 atoms): 5 s (144 k-points) and 7 s (450 k-points) on 4 vCPUs (AMD EPYC).", "Our DFT code, r²SCAN single point with band energies, 2 runs (4 atoms, 144 k-points): 5 s (bands at 4 k-points) and 9 s (bands at 82 k-points) on 4 vCPUs (AMD EPYC).", "Our DFT code, HSE06 single point (4 atoms, 196 k-points): 19 s on 16 vCPUs (AMD EPYC).", "Our DFT code, r²SCAN single point with band energies (4 atoms, 240 k-points, bands at 4 k-points): 5 s on 4 vCPUs (AMD EPYC).", "Our DFT code, r²SCAN DFPT Γ-point phonons, permittivity and Born charges with their ground state (4 atoms, 288 k-points, 972-point k-mesh for the density and further k-points of its own for the field's response): 25 s on 16 vCPUs (AMD EPYC).", "pydefect, finite-size charge corrections, 26 runs: 2 s each on 4 vCPUs (AMD EPYC), summing to 52 s.", "Its runs, timed or not, include those on the perfect crystal, and the semilocal search for the defect's structures."]}}